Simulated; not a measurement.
{"material": "amorphous SiO₂/largely crystalline HfO₂ with an oxide layer of 50% Ce and 50% Dy", "family": "dipole layers between amorphous silica and largely crystalline hafnia", "design": {"dopant": "Ce", "codopant": "Dy", "share": 50}, "added_cations_1e14_per_cm2": {"Ce": 3.63, "Dy": 3.63}, "method": "Learned potentials made this structure. NEP89 quenched the two films, and PET-MAD relaxed them, and then, with every mass set to 25 u, melted the middle of the stack at 5000 K, held it at 3200 K for 4.5 ps, cooled it to 1400 K in 9 ps and then to 100 K, and relaxed it. r²SCAN in our DFT code at 500 eV (PAW, Γ point, dipole correction) then relaxed it for up to 12 steps, towards 0.12 eV/Å. Atoms tagged 0 stayed where the potentials put them, and those tagged 2 moved as one body. The undoped stacks' and crystalline oxides' values were calculated beforehand in our DFT code, with the same PAW files. A threshold shift is the vacuum step of a blank, which is the same stack with a layer of HfO₂, less this stack's. The learned potential is poor for open 4f shells, so it melted Y in place of Dy, and only the DFT relaxation tells the two apart. There Dy is trivalent, with its 4f electrons held in the core, so their levels are left out of the gap.", "check_against_measurements": {"summary": "This method missed its check against measured shifts twice. At first, against the stack with no layer, only three of La, Al, Y, Mg and Sc had the right sign, where four were asked. The blank was brought in after that, and Ti, Ta, Sr and three lanthanides were tried, the last with Y standing in for them in the melt. Differences between layers were then 0.32 V off (root mean square), where 0.25 was allowed and predicting no change gives 0.44. Against the blank, ten of the 11 shifts were too negative, and two of the three measured as positive weren't reproduced. The most negative shift was about twice the largest reported for it, and for the four new elements with negative measured shifts, differences were no better than predicting none. So the check supports a large change's direction, and not its size. Most measured doses are unknown, and two values are inferred from abstracts. The other elements, and the gap, thickness and energy, are unchecked.", "properties": {"threshold shift": {"bar": "missed, with differences between layers 0.32 V off, where 0.25 was allowed and predicting no change gives 0.44, and two of three measured positive shifts not reproduced", "least_change_taken_as_resolved": "0.75 V"}}}, "limits": "There is no silicon channel, gate metal or fixed charge, and the layer was put at the interface by hand. The potentials have no explicit long-range electrostatics. PET-MAD's energies favour large dipoles more than r²SCAN's do, so it probably exaggerates differences between layers. The slab's free faces can set its gap. The melt's height is fixed by an assumed volume for each oxide, which the added thickness mostly repeats.", "caution": "Some of these results are doubtful; see the notes after them.", "zero_of_the_shifts": "The blank only adds HfO₂ to HfO₂, which should shift nothing, yet its vacuum step lies 0.26 ± 0.05 V from that of the stack with no layer, for an unknown cause. So the zero of these shifts is unsure by about that much, and those from the blank were mostly more negative than the measured ones.", "cells": 121, "threshold_shift_V": {"mean": -0.493, "standard_error": 0.064}, "added_thickness_angstrom": {"mean": 2.774, "standard_error": 0.025}, "slab_gap_r2SCAN_plus_HSE06_opening_eV": {"mean": 2.758, "standard_error": 0.039}, "energy_per_cation_from_crystalline_oxide_eV": {"mean": 0.264, "standard_error": 0.03}, "single_cells_shifts_V": [-0.69, -1.16, -0.39, -1.31, 0.4, 0.25, -0.49, -0.8, 0.29, -0.95, -0.94, 0.81, -0.28, -0.35, -1.59, -0.62, -0.11, 0.74, -1.46, -0.25, -1.22, -1.46, -0.52, -1.12, -0.7, -0.84, 0.26, 0.25, -1.29, -1.31, 0.6, -0.03, -1.29, -0.41, -1.72, -1.68, -0.33, 0.98, -0.54, -0.78, -0.77, -0.54, 0.46, 0.19, -0.82, 0.65, -1.46, 0.19, -0.35, -0.08, 0.16, -0.86, -0.87, -0.45, -0.54, -0.93, -0.42, -0.75, -1.01, -1.62, -0.06, -0.76, 0.12, 0.29, 1.57, -0.7, 0.67, 0.2, -0.19, -0.85, -1.05, -1.55, -1.1, -0.43, 0.04, -0.81, -0.34, 0.19, 0.08, 0.02, -0.91, -0.69, -0.38, -1.15, -0.1, -0.93, -0.67, 0.51, 0.01, -1.12, -1.19, -1.11, -1.04, 0.63, -2.41, -0.2, -1.72, -1.04, -1.03, -0.53, -0.92, -0.95, -1.23, -0.85, -1.59, -0.29, 0.48, -0.83, -0.54, -0.94, -1.0, -0.15, -0.13, -0.76, 0.22, 0.1, 1.06, 0.29, 0.03, 0.13, -0.22], "report": "Means over 121 cells, each ± its standard error. Learned potentials melted, quenched and relaxed them, and r²SCAN relaxed their middles further.\nLeft out: 7 because the gap was under 0.2 eV.\nThreshold shift from the blank: −0.49 ± 0.06 V. Single cells scatter by 0.70 V, with quartiles of −0.95, −0.54 and +0.03 V.\nThat is a dipole of −0.18 ± 0.02 D for each added cation, counted positive where the hafnia's side is positive.\nFrom the stack with no layer, the shift would be −0.22 ± 0.07 V. The check against measurements didn't settle which zero is better.\nFormal ionic charges on the same atoms, with no electronic screening, would give −1.95 ± 0.34 V from the blank.\nIn 3 of the cells, HSE06 at fixed atoms moves the shift by −0.07 ± 0.02 V. That isn't included.\nNo measured shift was compared for Ce.\nMeasured with Dy alone, in other stacks: about −0.25 V from a 1 nm cap, of which an unknown share reached the interface (Van Elshocht et al., Journal of Vacuum Science and Technology B 27, 209, 2009).\nCe: effective coordination number 4.8, with Ce–O bonds of 2.22 Å. Of its oxygens, 38% also bind Si and 57% Hf. Its depths have a standard deviation of 2.2 Å.\nDy: effective coordination number 5.4, with Dy–O bonds of 2.27 Å. Of its oxygens, 44% also bind Si and 56% Hf. Its depths have a standard deviation of 2.0 Å.\nAgainst the stack with no layer, Si–O–Si bridges change by −3.1 ± 0.2 a cell, and oxygens on just one Si by +6.3 ± 0.5. Against the blank, whose HfO₂ itself opens about two bridges, they change by −1.0 ± 0.2 and +2.1 ± 0.4.\nThickness added to the stack with no layer: +2.77 ± 0.02 Å. The melt was held 2.85 Å taller, by an assumed 39.3 Å³ for each added cation with its oxygen, so this thickness mostly repeats an input.\nGap of the whole slab: 2.76 ± 0.04 eV, against 5.08 in the blank. It is r²SCAN's mean of 1.23 eV, plus the 1.52 eV that HSE06 adds in 3 of the cells.\nIn r²SCAN the highest filled state lies 94% on O, with 39% in the two unmelted outer layers. In r²SCAN the lowest empty state lies 96% on Ce, with 0% in the two unmelted outer layers. A state's shares are as our DFT code divides it among the atoms, and another division would give other shares.\nEnergy to take in a cation from CeO₂ (space group 225, relaxed in r²SCAN in VASP) and Dy₂O₃ (space group 206, relaxed in r²SCAN in VASP): +0.26 ± 0.03 eV. It includes what the fast quench leaves in the glass.\nThe learned potential is poor for open 4f shells, so it melted Y in place of Dy, and only the DFT relaxation tells the two apart. There Dy is trivalent, with its 4f electrons held in the core, so their levels are left out of the gap.\nr²SCAN's root mean square force on the melted atoms was 0.27 eV/Å before it relaxed them. The largest force left in a cell has a median of 0.11 eV/Å, and is at most 2.31.", "notes_on_the_results": {"known_limit": "Where our DFT code holds a lanthanide's 4f shell in the core, it uses pslibrary's PAW files with an added f projector. That projector was set by agreement with VASP, so a repeat in VASP isn't wholly independent. "}, "run_times": ["melt and quench of 2 cells with the learned potential PET-MAD, 64 runs (166 atoms): 2,069 to 6,482 s each on 4 vCPUs (AMD EPYC, Intel Xeon).", "r²SCAN relaxation in our DFT code, 128 runs (166 atoms): 449 to 12,205 s each on 16 vCPUs (AMD EPYC, Intel Xeon).", "HSE06 single point in our DFT code, 3 runs (166 atoms): 586 to 864 s each on 16 vCPUs (AMD EPYC, Intel Xeon)."]}